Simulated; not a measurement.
{"material": "monolayer PtSe₂ on Ir(100)", "family": "contacts to monolayer semiconductors", "design": {"channel": "PtSe2", "contact": "Ir", "face": "(100)"}, "system": "monolayer PtSe₂ on Ir(100)", "channel": "PtSe₂", "contact": "Ir", "contact_structure": "fcc", "contact_face": "(100)", "method": "One unstrained sheet on a slab of the contact, relaxed in r²SCAN+rVV10 by our DFT code, with 0.1 eV of Gaussian smearing, from a structure that the learned potential PET-MAD had chosen and relaxed. The free sheet's HSE06 band edges, with spin–orbit shifts from r²SCAN in VASP, are placed by the electrostatic potential at the sheet's innermost atoms. The values are the cells' weighted mean.", "check_against_measurements": {"summary": "Against published spectra of 18 monolayers on clean conductors (such as those of Bruix et al.), hole barriers were 0.20 eV off (root mean square, and 0.64 at worst), and the change from one channel to another 0.13 eV off, while three monolayer transistors' electron barriers (Xing et al. and Liu et al.) were 0.16 to 0.63 eV under the calculated ones. The change from one contact to another is much less sure: in those spectra it was 0.23 eV off, no better than predicting no change (0.20), and in devices, mostly of thicker flakes that were calculated as one sheet, it was 0.34 eV off against 0.42, a gain that rests on one laboratory's series, with only 5 of 14 large calculated changes measured at half their size or more. One more measured contact gave no result, as its relaxation didn't settle. A later comparison, with one spectrum each of MoSSe, WSSe, PtTe₂, phosphorene, arsenene and PbI₂ (such as that of Sakano et al.), was worse: their hole barriers were 0.38 eV off (0.73 for phosphorene), and a change of channel 0.41 eV, against 0.73 for predicting none. Beyond those, only the dichalcogenides of Mo and W, PtSe₂, InSe and GaSe were compared. The other properties, the metallic compounds and most of the other contacts weren't.", "properties": {"electron barrier": {"bar": "missed, with an error of 0.23 eV in a change of contact in spectra, against 0.20 for predicting no change, though it met the bar in devices and, over all the spectra, for a change of channel", "least_change_taken_as_resolved": "0.45 eV"}, "hole barrier": {"bar": "missed, with an error of 0.23 eV in a change of contact in spectra, against 0.20 for predicting no change, though it met the bar in devices and, over all the spectra, for a change of channel", "least_change_taken_as_resolved": "0.45 eV"}}, "failed": {"a barrier's change between two contacts, against spectra": "an error in a change of 0.23 eV, against a bar of 0.40 and 0.20 for predicting no change, though it beat that against devices"}}, "limits": "This is an ideal, clean and static contact to an undoped sheet, unlike a metal that is evaporated straight onto one. The free sheet's edges are moved rigidly, which leaves out the contact's screening of the gap and the mixing of their states. Barriers read from transistors can be far lower. Only pure Fe, Co and Ni have spin, and no charge density wave is looked for. The sheet can shift one thin slab's work function by up to about 0.3 eV.", "caution": "Some of these results are doubtful; see the notes after them.", "definitions": "The electron barrier is the sheet's conduction edge less the Fermi level, and the hole barrier the Fermi level less its valence edge. The spacing is between the two facing planes of atoms. The work of separation parts the two without letting either relax.", "free_sheet": {"structure": "1T", "lattice_A": [3.684, 3.684], "ionisation_energy_eV": 5.874, "electron_affinity_eV": 4.133}, "values": {"electron_barrier_eV": 1.123, "hole_barrier_eV": 0.618, "work_function_of_slab_underside_eV": 5.758, "vacuum_level_change_on_adding_sheet_eV": -0.697, "rigid_work_of_separation_J_per_m2": 1.873, "spacing_between_outer_planes_A": 2.247}, "cells": [{"contact_thickness": "5 planes", "contact_strains": [-0.0011, -0.0388], "area_A2": 35.27, "weight": 0.5, "values": {"electron_barrier_eV": 1.119, "hole_barrier_eV": 0.622, "work_function_of_slab_underside_eV": 5.777, "vacuum_level_change_on_adding_sheet_eV": -0.72, "rigid_work_of_separation_J_per_m2": 1.847, "spacing_between_outer_planes_A": 2.252}, "largest_force_eV_per_A": 0.032, "structure_from_learned_potential": {"cell_A": [[3.684, 0.0, 0.0], [-1.842, 9.572, 0.0], [0.0, 0.0, 26.783]], "symbols": ["Pt", "Se", "Se", "Pt", "Se", "Se", "Pt", "Se", "Se", "Ir", "Ir", "Ir", "Ir", "Ir", "Ir", "Ir", "Ir", "Ir", "Ir", "Ir", "Ir", "Ir", "Ir", "Ir", "Ir", "Ir", "Ir", "Ir", "Ir", "Ir", "Ir", "Ir", "Ir", "Ir"], "positions_A": [[-0.618, 0.832, 18.405], [-0.611, 2.977, 19.783], [1.279, 1.906, 17.099], [1.188, 4.018, 18.377], [1.145, 6.182, 19.616], [2.903, 5.032, 16.895], [-0.67, 7.225, 18.248], [-0.62, 9.288, 19.702], [1.2, 8.364, 16.892], [1.831, 1.919, 14.748], [0.006, -0.004, 14.702], [1.85, 5.754, 14.688], [-0.005, 3.836, 14.712], [0.019, 7.648, 14.693], [0.0, 1.914, 12.81], [1.842, 0.0, 12.81], [0.0, 5.744, 12.81], [1.842, 3.829, 12.81], [1.842, 7.658, 12.81], [1.842, 1.914, 10.837], [0.0, 0.0, 10.837], [1.842, 5.744, 10.837], [0.0, 3.829, 10.837], [0.0, 7.658, 10.837], [0.0, 1.914, 8.871], [1.842, 0.0, 8.871], [0.0, 5.744, 8.871], [1.842, 3.829, 8.871], [1.842, 7.658, 8.871], [1.842, 1.914, 7.0], [0.0, 0.0, 7.0], [1.842, 5.744, 7.0], [0.0, 3.829, 7.0], [0.0, 7.658, 7.0]]}, "structure_after_dft": {"cell_A": [[3.684, 0.0, 0.0], [-1.842, 9.572, 0.0], [0.0, 0.0, 26.783]], "symbols": ["Pt", "Se", "Se", "Pt", "Se", "Se", "Pt", "Se", "Se", "Ir", "Ir", "Ir", "Ir", "Ir", "Ir", "Ir", "Ir", "Ir", "Ir", "Ir", "Ir", "Ir", "Ir", "Ir", "Ir", "Ir", "Ir", "Ir", "Ir", "Ir", "Ir", "Ir", "Ir", "Ir"], "positions_A": [[-0.636, 0.832, 18.353], [-0.613, 2.975, 19.717], [1.256, 1.914, 17.073], [1.195, 4.022, 18.347], [1.156, 6.185, 19.575], [2.95, 5.032, 16.892], [-0.656, 7.223, 18.222], [-0.628, 9.29, 19.63], [1.199, 8.339, 16.873], [1.847, 1.91, 14.73], [0.011, -0.0, 14.675], [1.841, 5.753, 14.683], [-0.004, 3.832, 14.692], [0.004, 7.647, 14.689], [0.0, 1.914, 12.81], [1.842, 0.0, 12.81], [0.0, 5.744, 12.81], [1.842, 3.829, 12.81], [1.842, 7.658, 12.81], [1.842, 1.914, 10.851], [0.0, 0.0, 10.851], [1.842, 5.744, 10.851], [0.0, 3.829, 10.851], [0.0, 7.658, 10.851], [0.0, 1.914, 8.874], [1.842, 0.0, 8.874], [0.0, 5.744, 8.874], [1.842, 3.829, 8.874], [1.842, 7.658, 8.874], [1.842, 1.914, 7.022], [0.0, 0.0, 7.022], [1.842, 5.744, 7.022], [0.0, 3.829, 7.022], [0.0, 7.658, 7.022]]}}, {"contact_thickness": "6 planes", "contact_strains": [-0.0011, -0.0388], "area_A2": 35.27, "weight": 0.5, "values": {"electron_barrier_eV": 1.128, "hole_barrier_eV": 0.613, "work_function_of_slab_underside_eV": 5.74, "vacuum_level_change_on_adding_sheet_eV": -0.674, "rigid_work_of_separation_J_per_m2": 1.899, "spacing_between_outer_planes_A": 2.243}, "largest_force_eV_per_A": 0.033, "structure_from_learned_potential": {"cell_A": [[3.684, 0.0, 0.0], [-1.842, 9.572, 0.0], [0.0, 0.0, 28.743]], "symbols": ["Pt", "Se", "Se", "Pt", "Se", "Se", "Pt", "Se", "Se", "Ir", "Ir", "Ir", "Ir", "Ir", "Ir", "Ir", "Ir", "Ir", "Ir", "Ir", "Ir", "Ir", "Ir", "Ir", "Ir", "Ir", "Ir", "Ir", "Ir", "Ir", "Ir", "Ir", "Ir", "Ir", "Ir", "Ir", "Ir", "Ir", "Ir"], "positions_A": [[1.187, 4.017, 20.337], [1.146, 6.181, 21.574], [2.901, 5.032, 18.855], [3.015, 7.225, 20.208], [3.064, 9.287, 21.662], [4.884, 8.365, 18.851], [1.223, 10.404, 20.366], [1.23, 12.548, 21.743], [3.119, 11.478, 19.059], [1.83, 1.918, 16.706], [0.006, -0.005, 16.661], [1.851, 5.753, 16.647], [-0.006, 3.836, 16.672], [0.019, 7.647, 16.653], [0.0, 1.914, 14.768], [1.842, 0.0, 14.768], [0.0, 5.744, 14.768], [1.842, 3.829, 14.768], [1.842, 7.658, 14.768], [1.842, 1.914, 12.806], [0.0, 0.0, 12.806], [1.842, 5.744, 12.806], [0.0, 3.829, 12.806], [0.0, 7.658, 12.806], [0.0, 1.914, 10.832], [1.842, 0.0, 10.832], [0.0, 5.744, 10.832], [1.842, 3.829, 10.832], [1.842, 7.658, 10.832], [1.842, 1.914, 8.872], [0.0, 0.0, 8.872], [1.842, 5.744, 8.872], [0.0, 3.829, 8.872], [0.0, 7.658, 8.872], [0.0, 1.914, 7.0], [1.842, 0.0, 7.0], [0.0, 5.744, 7.0], [1.842, 3.829, 7.0], [1.842, 7.658, 7.0]]}, "structure_after_dft": {"cell_A": [[3.684, 0.0, 0.0], [-1.842, 9.572, 0.0], [0.0, 0.0, 28.743]], "symbols": ["Pt", "Se", "Se", "Pt", "Se", "Se", "Pt", "Se", "Se", "Ir", "Ir", "Ir", "Ir", "Ir", "Ir", "Ir", "Ir", "Ir", "Ir", "Ir", "Ir", "Ir", "Ir", "Ir", "Ir", "Ir", "Ir", "Ir", "Ir", "Ir", "Ir", "Ir", "Ir", "Ir", "Ir", "Ir", "Ir", "Ir", "Ir"], "positions_A": [[1.202, 4.036, 20.298], [1.164, 6.202, 21.516], [2.955, 5.04, 18.839], [3.039, 7.238, 20.161], [3.068, 9.304, 21.575], [4.901, 8.361, 18.814], [1.217, 10.419, 20.301], [1.237, 12.563, 21.668], [3.106, 11.5, 19.025], [1.842, 1.912, 16.684], [0.013, -0.002, 16.634], [1.84, 5.751, 16.64], [-0.004, 3.833, 16.649], [0.004, 7.646, 16.644], [0.0, 1.914, 14.761], [1.842, 0.0, 14.761], [0.0, 5.744, 14.761], [1.842, 3.829, 14.761], [1.842, 7.658, 14.761], [1.842, 1.914, 12.81], [0.0, 0.0, 12.81], [1.842, 5.744, 12.81], [0.0, 3.829, 12.81], [0.0, 7.658, 12.81], [0.0, 1.914, 10.85], [1.842, 0.0, 10.85], [0.0, 5.744, 10.85], [1.842, 3.829, 10.85], [1.842, 7.658, 10.85], [1.842, 1.914, 8.892], [0.0, 0.0, 8.892], [1.842, 5.744, 8.892], [0.0, 3.829, 8.892], [0.0, 7.658, 8.892], [0.0, 1.914, 7.032], [1.842, 0.0, 7.032], [0.0, 5.744, 7.032], [1.842, 3.829, 7.032], [1.842, 7.658, 7.032]]}}], "notes_on_the_results": {"notes": ["the sheet is chemically bound, by over 1 J/m², so mixed states may lie in its gap, and the barriers only say where the free sheet's edges would lie"]}, "run_times": ["starting structure from the learned potential PET-MAD, 2 runs (34 to 39 atoms): 39 to 47 s each on 16 vCPUs (AMD EPYC, Intel Xeon).", "r²SCAN+rVV10 relaxation in our DFT code, 2 runs (34 to 39 atoms): 85 to 100 s each on 16 vCPUs (AMD EPYC).", "r²SCAN+rVV10 single point in our DFT code, 2 runs (34 to 39 atoms): 95 to 309 s each on 16 vCPUs (AMD EPYC, Intel Xeon).", "r²SCAN+rVV10 single points on the whole and its two parts in our DFT code, 2 runs (34 to 39 atoms): 42 to 89 s each on 16 vCPUs (AMD EPYC)."]}